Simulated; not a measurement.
{"title": "SiH₂Br₂(g) → SiH₂Br* + Br*, at two bonded surface atoms (bare Ge and bare Ge) on otherwise H-covered Ge(110)", "sort": "dissociative adsorption", "process": "epitaxy on Ge from the vapour, or its doping, pretreatment or contamination", "equation": "SiH₂Br₂(g) → SiH₂Br* + Br*", "surface": "H-covered Ge(110): unreconstructed. Each dangling bond bears H, except at the reacting site. The site is two bonded surface atoms (Ge and Ge), which are bare. What it costs to uncover a site isn't counted. In the equation, * marks a group on the surface.", "molecules": ["dibromosilane"], "series": [{"series": "dissociative adsorption, as the reaction changes (crystal: Ge; face: (110); cover of the other sites: H; at two bonded surface atoms (bare Ge and bare Ge))", "what_changes": "the reaction", "here": "SiH₂Br₂(g) → SiH₂Br* + Br*"}, {"series": "dissociative adsorption, as the crystal changes (reaction: SiH₂Br₂(g) → SiH₂Br* + Br*; face: (110); cover of the other sites: H; site: two bonded surface atoms)", "what_changes": "the crystal", "here": "Ge, at two bonded surface atoms (bare Ge and bare Ge)"}, {"series": "dissociative adsorption, as the face changes (reaction: SiH₂Br₂(g) → SiH₂Br* + Br*; crystal: Ge; cover of the other sites: H)", "what_changes": "the face", "here": "(110), at two bonded surface atoms (bare Ge and bare Ge)"}], "method": {"slab": "The slab has 5 atomic layers, and was built at the bulk's r²SCAN+rVV10 lattice constants. Its lowest layer is held, as is the underside's ending of H. The top's reconstruction and cover were chosen, and weren't tested against others. For this record DFT relaxed all but the 24 held atoms of the slab's 82 (Ge₆₀H₂₂), in a periodic cell of 12.00 by 11.31 Å at 90° (1.36 nm²) that is 27.5 Å high.", "dft": "Plane-wave PAW DFT in our DFT code, with a cutoff of 510 eV (around which the plane waves fade out), a 2×2 mesh of k-points shifted from Γ by 0.5 and 0.5 of a step, Gaussian smearing of 0.02 eV and a dipole correction. Each gas is one molecule in a box, at the same cutoff. Structures were converged on r²SCAN+rVV10's own forces, to 0.03 eV/Å unless a doubt says otherwise, by our optimiser, in which a learned potential only chooses the next point. Each energy is then a single point with a search for lower electronic states, magnetic ones included. The values in HSE06-D3(BJ), rev-vdW-DF2 and RPBE are such single points on r²SCAN+rVV10's structures, and not those methods' own minima or saddles. RPBE has no dispersion term, so can put a state that dispersion binds, as it does a large adsorbed molecule, far too high.", "search": "Paths were searched with the potential PET-MAD (PET-MAD-S 1.6, learned from r²SCAN without spin), with D3(BJ) added. From 2 choices of reacting atoms it relaxed 112 poses with the bonds half made, tried to climb from 20 of them to saddles, and drove the bonds from 10 other starts, and found 10 paths, repeats included. 5 of the lowest paths were then tried in DFT. The record gives one that runs downhill from the gas if there is one, and otherwise the lowest, preferring those without side reactions. Each saddle has a negative curvature in DFT, and was followed down on both sides. A lower path, or another reaction altogether, may exist. Any barrier between the gas and the path's start wasn't searched for in DFT.", "clusters": "A value “on a cluster” is the slab's in HSE06-D3(BJ), plus the named method's less HSE06-D3(BJ)'s on H14Br2Ge6Si, which is cut from each structure around the reacting atoms, with H on its 10 cut bonds. A gas is its own cluster. Those runs are our DFT code's, all-electron and scalar-relativistic, with the functionals in x2c-TZVPPall with added diffuse functions, and with no counterpoise correction. Whatever the cluster leaves out, such as most of a molecule's binding by dispersion, stays the hybrid's. As a test of the cut, the change from r²SCAN+rVV10 to HSE06-D3(BJ) in the barrier differs by 0.00 eV between cluster and slab, or 1% of that value.", "zero_point_terms": "They are harmonic, from the vibrations of 13 atoms at and around the reacting bonds, with all the others held. Each is for r²SCAN+rVV10's own states, and needn't suit a method whose value is between others.", "warnings": "The optimiser's points go through the program's interface for dynamics, which can warn of a trajectory's energy whenever the search jumps to an unrelated structure. A real change of electronic state at a given structure shows against its single point, and is then listed as a doubt."}, "known_errors": ["This sort of step missed our check against measurements. Against 3 measured activation energies of hydrides' and HCl's sticking on Si(001) and Ge(001), with zero-point terms added and the lowest of our mechanisms for each, r²SCAN+rVV10 was off by 0.33 eV on average (98% of their mean size), and too low in each. On the same structures the error was 0.26 eV (77%) in HSE06-D3(BJ), 0.21 eV (62%) in rev-vdW-DF2, 0.19 eV (57%) in RPBE. An apparent activation energy of sticking is only a rough measure of the saddle's energy from the gas.", "In 94 random steps of this kind, a second search with two to four times the tries found a path more than 0.1 eV lower, or one with no barrier, in 6, where barriers averaged 1.0 eV. Six slower ones hadn't ended, and neither search can find a mechanism that wasn't among its routes.", "On our structures, mostly of non-metals, VASP's single points repeated 133 of r²SCAN+rVV10's barriers to 0.008 eV on average (1% of their mean size), and 159 reaction energies to 0.012 eV (1%). A finer k-mesh moved such values by under 0.01 eV on average (under 1%), and by 0.17 eV at most.", "Energies are electronic ones, extrapolated to no smearing, with no zero-point, thermal or entropy terms and no spin–orbit coupling. They hold for this slab and coverage, and the slab's size wasn't varied for this case."], "reacting_bonds": {"site_and_mechanism": "SiH₂Br goes to a surface Ge atom and Br to the other", "bonds_to_form": ["Si83–Ge8", "Br84–Ge4"], "bonds_to_break": ["Si83–Br84"]}, "outcome": "One saddle was found on the path.", "values": [{"quantity": "barrier", "definition": "The energy of the saddle less that of the path's start.", "eV": {"r²SCAN+rVV10": 0.25, "HSE06-D3(BJ)": 0.25, "rev-vdW-DF2": 0.36, "RPBE": 0.4, "ωB97M-V on a cluster": 0.36}, "agreement": "The slab's 3 methods with dispersion span 0.11 eV, or 44% of r²SCAN+rVV10's value.", "zero_point_term_to_add_eV": {"r²SCAN+rVV10": -0.01}}, {"quantity": "saddle's energy from the gas", "definition": "The energy of the saddle less that of the reactants apart. It's negative where the saddle lies below the gas's level.", "eV": {"r²SCAN+rVV10": -0.19, "HSE06-D3(BJ)": -0.36, "rev-vdW-DF2": -0.01, "RPBE": 0.63, "ωB97M-V on a cluster": -0.2}, "agreement": "The slab's 3 methods with dispersion agree on the sign, and span 0.35 eV, or 184% of r²SCAN+rVV10's value. RPBE, without dispersion, has the opposite sign to r²SCAN+rVV10.", "zero_point_term_to_add_eV": {"r²SCAN+rVV10": 0.0}}, {"quantity": "reverse barrier", "definition": "The energy of the saddle less that of the path's end.", "eV": {"r²SCAN+rVV10": 1.65, "HSE06-D3(BJ)": 1.75, "rev-vdW-DF2": 1.46, "RPBE": 1.28, "ωB97M-V on a cluster": 1.81}, "agreement": "The slab's 3 methods with dispersion span 0.29 eV, or 18% of r²SCAN+rVV10's value.", "zero_point_term_to_add_eV": {"r²SCAN+rVV10": -0.02}}, {"quantity": "largest rise", "definition": "Each method's own largest rise from one state to a later one, between the reactants and the products, among the states that it calculated. In r²SCAN+rVV10 it's from the path's start to the saddle.", "eV": {"r²SCAN+rVV10": 0.25, "HSE06-D3(BJ)": 0.25, "rev-vdW-DF2": 0.36, "RPBE": 0.63, "ωB97M-V on a cluster": 0.36}, "agreement": "The slab's 3 methods with dispersion span 0.11 eV, or 44% of r²SCAN+rVV10's value.", "zero_point_term_to_add_eV": {"r²SCAN+rVV10": -0.01}}, {"quantity": "adsorption energy", "definition": "The energy of the path's start less that of the reactants apart. It's negative where the gas binds, before it reacts. Only places near the reacting sites were searched.", "eV": {"r²SCAN+rVV10": -0.44, "HSE06-D3(BJ)": -0.61, "rev-vdW-DF2": -0.37, "RPBE": 0.23, "ωB97M-V on a cluster": -0.57}, "agreement": "The slab's 3 methods with dispersion agree on the sign, and span 0.24 eV, or 55% of r²SCAN+rVV10's value. RPBE, without dispersion, has the opposite sign to r²SCAN+rVV10.", "zero_point_term_to_add_eV": {"r²SCAN+rVV10": 0.01}}, {"quantity": "reaction energy", "definition": "The energy of the path's end less that of the reactants apart. It's negative where the step releases energy. The product is the minimum in which this path ends, and may not be the lowest.", "eV": {"r²SCAN+rVV10": -1.84, "HSE06-D3(BJ)": -2.11, "rev-vdW-DF2": -1.47, "RPBE": -0.65, "ωB97M-V on a cluster": -2.01}, "agreement": "The slab's 3 methods with dispersion agree on the sign, and span 0.64 eV, or 35% of r²SCAN+rVV10's value. RPBE, without dispersion, has the same sign as r²SCAN+rVV10.", "zero_point_term_to_add_eV": {"r²SCAN+rVV10": 0.02}}], "rate_constants": {"about": "log₁₀ of rates in s⁻¹ over one saddle at one site, by harmonic transition-state theory. Each takes its method's energies, and r²SCAN+rVV10's quantum vibrations of the atoms that the zero-point terms cover, with those under 50 cm⁻¹ raised to that. The spread is that of the methods with dispersion. It isn't the whole error, since tunnelling, other paths, anharmonic motion and the other atoms' entropy are left out. None is given where a barrier is too low for the theory, or from a molecule that the method binds by under 3kT. They haven't been checked against measurements, and aren't rates of growth or etching.", "tables": [{"of": "From the gas over the saddle. It's for a free site and an ideal gas at 1 Torr, and holds while adsorbed molecules mostly desorb again. None is given where they would mostly fill the site.", "rates": [{"celsius": 300, "log10_per_second": {"r²SCAN+rVV10": 1.4, "HSE06-D3(BJ)": 2.9, "rev-vdW-DF2": -0.1, "RPBE": -5.8, "ωB97M-V on a cluster": 1.5}, "spread_in_decades": 3.0}, {"celsius": 400, "log10_per_second": {"r²SCAN+rVV10": 1.3, "HSE06-D3(BJ)": 2.5, "rev-vdW-DF2": 0.0, "RPBE": -4.8, "ωB97M-V on a cluster": 1.4}, "spread_in_decades": 2.5}, {"celsius": 500, "log10_per_second": {"r²SCAN+rVV10": 1.2, "HSE06-D3(BJ)": 2.3, "rev-vdW-DF2": 0.1, "RPBE": -4.1, "ωB97M-V on a cluster": 1.3}, "spread_in_decades": 2.2}]}, {"of": "From the path's start over the saddle. The molecule can desorb instead, so this doesn't rank gases by how readily they react.", "rates": [{"celsius": 300, "log10_per_second": {"r²SCAN+rVV10": 9.7, "HSE06-D3(BJ)": 9.6, "rev-vdW-DF2": 8.7, "RPBE": null, "ωB97M-V on a cluster": 8.6}, "spread_in_decades": 1.1}, {"celsius": 400, "log10_per_second": {"r²SCAN+rVV10": 10.0, "HSE06-D3(BJ)": 10.0, "rev-vdW-DF2": 9.1, "RPBE": null, "ωB97M-V on a cluster": 9.1}, "spread_in_decades": 0.9}, {"celsius": 500, "log10_per_second": {"r²SCAN+rVV10": 10.2, "HSE06-D3(BJ)": 10.2, "rev-vdW-DF2": 9.5, "RPBE": null, "ωB97M-V on a cluster": 9.5}, "spread_in_decades": 0.7}]}, {"of": "Backwards from the path's end over the saddle.", "rates": [{"celsius": 300, "log10_per_second": {"r²SCAN+rVV10": -1.9, "HSE06-D3(BJ)": -2.8, "rev-vdW-DF2": -0.3, "RPBE": 1.3, "ωB97M-V on a cluster": -3.3}, "spread_in_decades": 3.0}, {"celsius": 400, "log10_per_second": {"r²SCAN+rVV10": 0.2, "HSE06-D3(BJ)": -0.6, "rev-vdW-DF2": 1.6, "RPBE": 2.9, "ωB97M-V on a cluster": -1.0}, "spread_in_decades": 2.6}, {"celsius": 500, "log10_per_second": {"r²SCAN+rVV10": 1.8, "HSE06-D3(BJ)": 1.1, "rev-vdW-DF2": 3.0, "RPBE": 4.2, "ωB97M-V on a cluster": 0.8}, "spread_in_decades": 2.2}]}]}, "states": {"about": "All of these are r²SCAN+rVV10's, unless a key names another method. An atom's number is its place in the cell, and a bonded neighbour is any atom within about 1.3 times the sum of the covalent radii, which at a saddle can be a mere contact. Energies count from the surface before the step, with any arriving gas far away. An imaginary wavenumber is from DFT's curvature along a direction that the optimiser's model gave, so its size is a lower limit. Stiff vibrations are the harmonic ones above 1300 cm⁻¹, of the atoms around the reacting bonds alone. Bader's charges are left out where their basins were doubtful, and on a slab with covalent bonds between like atoms, where their signs can mislead. Löwdin's are on another scale, and are too positive by the electrons that their orbitals miss, as their mean shows. A slab's gap and edges are those of the whole thin slab at its k-points, surface states and underside included, so they aren't the material's own. Those points omit Γ, so they can overstate even the slab's gap, and serve only to compare states. Where a molecule has no bound empty level, its LUMO is a state of its box. The dipole is the whole cell's, and is positive where its positive end is on top.", "in_order": [{"state": "the surface before the step", "is": "a minimum", "stiff_vibrations_per_cm": [2015, 2043], "bonded_neighbours_Å": {"Ge4": "Ge8 2.43, Ge7 2.43, Ge16 2.43", "Ge8": "Ge4 2.43, Ge5 2.50, Ge20 2.57"}, "loewdin_charges_e": {"Ge4": 0.18, "Ge8": -0.08, "mean of all atoms": 0.03}, "gap_eV": {"r²SCAN+rVV10": 0.98, "HSE06-D3(BJ)": 1.33}, "band_edges_from_the_vacuum_eV": {"r²SCAN+rVV10": {"highest_filled": -5.0, "lowest_empty": -4.02}, "HSE06-D3(BJ)": {"highest_filled": -5.14, "lowest_empty": -3.81}}, "dipole_e_Å": -0.06}, {"state": "the arriving gas", "is": "a molecule of SiH₂Br₂", "lengths_Å": {"Si83–Br84": 2.2}, "stiff_vibrations_per_cm": [2257, 2273], "bonded_neighbours_Å": {"Si83": "H86 1.47, H87 1.47, Br84 2.20, Br85 2.20", "Br84": "Si83 2.20"}, "loewdin_charges_e": {"Si83": 0.82, "Br84": -0.19, "mean of all atoms": 0.06}, "homo_lumo_gap_eV": {"r²SCAN+rVV10": 6.38, "HSE06-D3(BJ)": 7.02}}, {"state": "the path's start", "is": "a minimum", "energy_eV": -0.44, "lengths_Å": {"Si83–Ge8": 3.64, "Br84–Ge4": 2.99, "Si83–Br84": 2.25}, "stiff_vibrations_per_cm": [2002, 2031, 2269, 2298], "bonded_neighbours_Å": {"Ge4": "Ge7 2.44, Ge16 2.45, Ge8 2.45", "Ge8": "Ge4 2.45, Ge5 2.49, Ge20 2.53", "Si83": "H87 1.47, H86 1.47, Br85 2.20, Br84 2.25", "Br84": "Si83 2.25"}, "loewdin_charges_e": {"Ge4": 0.19, "Ge8": -0.15, "Si83": 0.79, "Br84": -0.09, "mean of all atoms": 0.03}, "gap_eV": {"r²SCAN+rVV10": 1.29, "HSE06-D3(BJ)": 1.65}, "dipole_e_Å": 0.12}, {"state": "the saddle", "is": "a saddle", "energy_eV": -0.19, "lengths_Å": {"Si83–Ge8": 2.74, "Br84–Ge4": 2.59, "Si83–Br84": 2.43}, "angles_deg": {"Br84–Si83–Ge8": 80, "Si83–Br84–Ge4": 93}, "imaginary_wavenumber_per_cm": 66, "stiff_vibrations_per_cm": [2024, 2045, 2199, 2256], "bonded_neighbours_Å": {"Ge4": "Ge8 2.42, Ge16 2.43, Ge7 2.43, Br84 2.59", "Ge8": "Ge4 2.42, Ge5 2.46, Ge20 2.46, Si83 2.74", "Si83": "H87 1.47, H86 1.48, Br85 2.29, Br84 2.43, Ge8 2.74", "Br84": "Si83 2.43, Ge4 2.59"}, "loewdin_charges_e": {"Ge4": 0.19, "Ge8": -0.13, "Si83": 0.69, "Br84": -0.03, "mean of all atoms": 0.03}, "gap_eV": {"r²SCAN+rVV10": 1.73, "HSE06-D3(BJ)": 2.12}, "dipole_e_Å": -0.39}, {"state": "the path's end", "is": "a minimum", "energy_eV": -1.84, "lengths_Å": {"Si83–Ge8": 2.4, "Br84–Ge4": 2.36, "Si83–Br84": 4.14}, "stiff_vibrations_per_cm": [2050, 2064, 2218, 2244], "bonded_neighbours_Å": {"Ge4": "Br84 2.36, Ge7 2.44, Ge8 2.44, Ge16 2.44", "Ge8": "Si83 2.40, Ge4 2.44, Ge5 2.44, Ge20 2.45", "Si83": "H86 1.48, H87 1.48, Br85 2.23, Ge8 2.40", "Br84": "Ge4 2.36"}, "loewdin_charges_e": {"Ge4": 0.24, "Ge8": -0.05, "Si83": 0.57, "Br84": -0.23, "mean of all atoms": 0.03}, "gap_eV": {"r²SCAN+rVV10": 2.08, "HSE06-D3(BJ)": 2.44}, "dipole_e_Å": -0.28}]}, "structures": {"about": "Positions in Å of the reacting groups and the atoms that hold them, with the vacuum along +z. The slab is periodic in its plane, so two bonded atoms may be printed a cell apart. The minima and saddles are r²SCAN+rVV10's.", "the path's start": "Ge4 2.19 4.59 14.89; Ge5 5.92 4.33 15.20; Ge7 0.02 5.66 15.14; Ge8 4.09 5.97 15.60; Ge16 2.02 2.81 13.22; Ge20 3.97 7.01 13.30; Si83 2.61 4.67 18.67; Br84 1.83 2.99 17.39; Br85 2.03 4.25 20.75; H86 4.08 4.67 18.56; H87 1.96 5.91 18.21", "the saddle": "Ge4 2.08 4.46 14.91; Ge5 5.92 4.29 15.18; Ge7 -0.03 5.65 15.15; Ge8 4.02 5.83 15.39; Ge16 1.99 2.73 13.20; Ge20 4.02 7.09 13.27; Si83 3.41 5.77 18.05; Br84 2.40 3.67 17.35; Br85 2.88 5.28 20.23; H86 4.87 5.85 18.23; H87 2.54 6.95 17.86", "the path's end": "Ge4 2.01 4.33 15.11; Ge5 6.00 4.26 15.21; Ge7 -0.02 5.66 15.18; Ge8 4.03 5.69 15.22; Ge16 2.00 2.79 13.22; Ge20 4.00 7.10 13.23; Si83 3.87 6.78 17.35; Br84 2.03 3.08 17.12; Br85 5.45 5.96 18.69; H86 4.07 8.24 17.31; H87 2.55 6.48 17.97"}, "run_times": ["relaxations with the learned potential PET-MAD and D3(BJ) (82 atoms): 18 s on 8 vCPUs (Intel Xeon).", "search for the step's paths with the learned potential PET-MAD and D3(BJ) (87 atoms): 1,787 s on 16 vCPUs (AMD EPYC).", "r²SCAN+rVV10 relaxation in our DFT code, with the learned potential PET-MAD choosing the steps, 4 runs (82 to 87 atoms): 88 to 273 s each on 16 vCPUs (AMD EPYC, Intel Xeon).", "r²SCAN+rVV10 single point in our DFT code, with a search for lower electronic states, 7 runs (82 to 87 atoms): 179 to 287 s each on 16 vCPUs (AMD EPYC, Intel Xeon).", "r²SCAN+rVV10 relaxation of a molecule in our DFT code, with the learned potential PET-MAD choosing the steps (5 atoms): 19 s on 8 vCPUs (AMD EPYC).", "r²SCAN+rVV10 single point of a molecule in our DFT code, with a search for lower electronic states (5 atoms): 18 s on 8 vCPUs (AMD EPYC).", "r²SCAN+rVV10 search for saddles and their ends in our DFT code, with the learned potential PET-MAD choosing the steps (87 atoms): 1,882 s on 16 vCPUs (AMD EPYC).", "rev-vdW-DF2 single point of a molecule in our DFT code, with a search for lower electronic states (5 atoms): 23 s on 8 vCPUs (Intel Xeon).", "RPBE single point of a molecule in our DFT code, with a search for lower electronic states (5 atoms): 11 s on 8 vCPUs (Intel Xeon).", "HSE06-D3(BJ) single point of a molecule in our DFT code, with a search for lower electronic states (5 atoms): 27 s on 8 vCPUs (Intel Xeon).", "rev-vdW-DF2 single point in our DFT code, with a search for lower electronic states (82 atoms): 182 s on 16 vCPUs (AMD EPYC).", "RPBE single point in our DFT code, with a search for lower electronic states (82 atoms): 160 s on 16 vCPUs (Intel Xeon).", "HSE06-D3(BJ) single point in our DFT code, with a search for lower electronic states (82 atoms): 23 s on one H200.", "rev-vdW-DF2 single points on 3 structures in our DFT code, with a search for lower electronic states (87 atoms): 517 s on 16 vCPUs (Intel Xeon).", "RPBE single points on 3 structures in our DFT code, with a search for lower electronic states (87 atoms): 308 s on 16 vCPUs (Intel Xeon).", "HSE06-D3(BJ) single points on 3 structures in our DFT code, with a search for lower electronic states (87 atoms): 2,850 s on 16 vCPUs (AMD EPYC).", "r²SCAN+rVV10 force constants by finite differences in our DFT code, 4 runs (82 to 87 atoms): 974 to 2,023 s each on 16 vCPUs (AMD EPYC, Intel Xeon).", "r²SCAN+rVV10 force constants by finite differences in our DFT code (5 atoms): 123 s on 8 vCPUs (Intel Xeon).", "single points of a molecule or a capped cluster in HSE06-D3(BJ), ωB97M-V, r²SCAN+rVV10, in a triple-zeta basis, in our DFT code, 5 runs (5 to 23 atoms): 6 to 62 s each on 8 vCPUs (AMD EPYC, Intel Xeon)."]}